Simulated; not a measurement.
{"formula": "LiYb2Fe2N3", "space_group": "C2/c", "property": "electric field gradients and quadrupole couplings", "method": {"name": "r²SCAN", "program": "dft", "known_error": "In our tests on 74 crystals, none a known magnet or with a U, 83 quadrupole couplings lay typically 10% from the measured ones, but small ones can be far off, and in four salts with nearly degenerate d orbitals Fe's Mössbauer splittings were mostly 1.6 to 3 times too large."}, "notes": ["The gradients are for atoms at rest. Vzz is the tensor's principal value of largest size. A coupling is the size of eQVzz/h, for the isotope's tabulated quadrupole moment Q (Stone, IAEA, INDC(NDS)-0833, 2021). A site's number counts its element's sites in the structure's order.", "Spin–orbit coupling is left out, which can move the gradients at and beside Yb. In our tests it moved some heavy elements' by next to nothing, and Bi's in Bi₂Se₃ by over half.", "The gradients are those of the magnetic state, whose order, uneven filling of the orbitals or slight distortion can give a site a gradient or an asymmetry that the structure's symmetry forbids. Where it makes a site's atoms differ, the largest is given. An NQR line leaves out the hyperfine field of that order, which would split it.", "The remaining notes are on the crystal's structure and ground state.", "r²SCAN binds trivalent Yb too weakly, by about 0.6 eV for each Yb atom beyond its usual error, and divalent YbCl₂ by 0.4, in our tests against measurement.", "r²SCAN can give a metal moments that are too large, or that the real one lacks, and can choose the wrong order."], "caution": "Some of these results are doubtful; see the notes after them.", "values": {"sites": {"Li": {"Vzz_1e21_V_per_m2": -0.33, "asymmetry": 0.18, "isotope": "7Li", "quadrupole_coupling_size_MHz": 0.316, "highest_NQR_line_MHz": 0.159}, "Yb": {"Vzz_1e21_V_per_m2": null}, "Fe": {"Vzz_1e21_V_per_m2": 8.28, "asymmetry": 0.72}, "N1": {"Vzz_1e21_V_per_m2": 1.32, "asymmetry": 0.62, "Vzz_axis": "at 87° to its shortest bond (to Fe)", "isotope": "14N", "quadrupole_coupling_size_MHz": 0.652, "highest_NQR_line_MHz": 0.59}, "N2": {"Vzz_1e21_V_per_m2": -1.25, "asymmetry": 0.66, "Vzz_axis": "at 22° to its shortest bond (to Fe)", "isotope": "14N", "quadrupole_coupling_size_MHz": 0.617, "highest_NQR_line_MHz": 0.565}}}, "structure": {"cell": {"a": 6.191, "b": 10.727, "c": 6.204, "beta": 94.3}, "sites": [["Li", "4e", 0, 0.1858, 0.25], ["Yb", "8f", 0.2422, 0.0651, 0.9055], ["Fe", "8f", 0.1242, 0.2985, 0.606], ["N", "4e", 0, 0.5701, 0.25], ["N", "8f", 0.1369, 0.1284, 0.5333]], "relaxed_in": "r²SCAN", "starting_structure": "a guess, made by putting other elements into another crystal's structure, and relaxing or resizing it with learned potentials"}, "ground_state": {"method": "r²SCAN", "program": "dft", "energy_above_hull_meV_per_atom": 84, "magnetic_order": "antiferromagnetic"}, "notes_on_the_results": {"notes": ["In 10²¹ V/m², Vzz comes out as −12.1 (asymmetry 0.82) at Yb. That isn't given as a value, since the f shell may be partly filled, and this calculation can't be relied on for which of its orbitals are filled.", "By Löwdin's projections, N1's p orbital along the axis of Vzz holds 1.40 electrons, and the two across it 1.42 each on average; N2's p orbital along the axis of Vzz holds 1.45 electrons, and the two across it 1.42 each on average. These counts move charge from anions to cations, so they compare only between sites with like neighbours, and to about 0.03 electron. In our tests an imbalance of under 0.2 electron followed the gradient poorly.", "At Li and Fe, a coarser mesh of k-points may change the gradient by up to a quarter, or by 0.04 × 10²¹ V/m² where it is small.", "Where the asymmetry is near 1, Vzz's sign and axis say little.", "The remaining notes are on the crystal's structure and ground state.", "r²SCAN puts ytterbium's filled 4f states too high, which often closes a gap. In that functional the crystal's electrons nearly fill whole bands, so the real one may well be a semiconductor.", "Spin–orbit coupling takes the ground state's density of states at the Fermi level from 0.20 to 1.21 per eV per atom. So large a change may come from a sharp peak, and is then unreliable."]}, "run_times": {"this_property": ["r²SCAN single point with electric field gradients, 2 runs (16 atoms, spin-polarised): 6.3 min (448 k-points) and 12 min (945 k-points) on 16 vCPUs (Intel Xeon).", "r²SCAN single point (16 atoms, 8×8×8 k-mesh, spin-polarised): 11 min on 16 vCPUs (Intel Xeon).", "Together these used 7.9 vCPU-hours."]}}